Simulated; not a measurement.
{"formula": "PbNbF6", "space_group": "C2/m", "property": "effective masses", "method": {"name": "r²SCAN without spin–orbit coupling or phonons, as the bare bands' conductivity masses, averaged over each edge's carriers at 300 K", "program": "The DFT code and BoltzTraP2 26.3.1"}, "notes": ["A carrier's mass is the harmonic mean over directions.", "The distance to the next band is the least at one k-point, among the states within 0.1 eV of the edge.", "A density-of-states mass is that of one band with both spins which would hold as many carriers.", "Spin–orbit coupling on its heavy atoms can change the masses markedly.", "The moments are held in their order, which a real crystal may have lost at 300 K. Another order, even of nearly the same energy, can halve or double a heavy mass.", "Coordinates of k are in the reciprocal axes of the conventional cell.", "The remaining notes are on the crystal's structure and ground state.", "With spin–orbit coupling a gap in r²SCAN is usually too narrow, so it needn't be nearer the real one than the gap without.", "r²SCAN can choose the wrong magnetic order, or give one to a crystal that really has none."], "caution": "Some of these results are doubtful; see the notes after them.", "values": {"electron_mass_mₑ": 8.3, "electron_masses_by_direction_mₑ": {"at 25° from the normal to the ab plane": 6.5, "along b": 8.2, "at 4° from [10−1]": 12}, "electron_density_of_states_mass_mₑ": 4.3, "effective_density_of_conduction_states_at_300_K_per_cm3": 2.3e+20, "conduction_bottom_at": "zone-boundary point k = (1, 0, −0.5)", "distance_to_the_next_conduction_band_of_its_spin_eV": 0.01, "distance_to_the_conduction_bottom_of_the_other_spin_eV": 0.41, "hole_mass_mₑ": 9.6, "hole_masses_by_direction_mₑ": {"at 5° from a": 7.1, "at 5° from the normal to the ab plane": 9.6, "along b": 15}, "hole_density_of_states_mass_mₑ": 4.9, "effective_density_of_valence_states_at_300_K_per_cm3": 2.7e+20, "valence_top_at": "zone-boundary point k = (1, 0, 0)", "distance_to_the_next_valence_band_of_its_spin_eV": "over 3", "distance_to_the_valence_top_of_the_other_spin_eV": "over 3"}, "structure": {"cell": {"a": 9.938, "b": 6.377, "c": 5.896, "beta": 122.01}, "sites": [["Pb", "2a", 0, 0, 0], ["Nb", "2d", 0, 0.5, 0.5], ["F", "4i", 0.2847, 0, 0.1655], ["F", "8j", 0.0536, 0.2731, 0.3327]], "relaxed_in": "r²SCAN", "starting_structure": "a calculated one, made by putting other elements into a structure from the Materials Project or the Crystallography Open Database and relaxing it with the learned potential PET-OMat"}, "ground_state": {"method": "r²SCAN", "program": "dft", "energy_above_hull_meV_per_atom": 76, "magnetic_order": "ferromagnetic", "kind_of_order_is_decided_in_this_method": false}, "notes_on_the_results": {"notes": ["Holes, whose edge lies at the zone-boundary point k = (1, 0, 0): 7.08 mₑ at 5° from a, 9.64 at 5° from the normal to the ab plane and 14.9 along b, with a harmonic mean of 9.62. Their density-of-states mass, that of one band with both spins which would hold as many carriers as all their valleys do, is 4.93 mₑ. At the edge's own wavevector, the next band of its spin lies 5.33 eV lower. Among the states within 0.1 eV of the edge, that vertical distance falls to about 4.22 eV. The other spin's edge lies about 4.16 eV lower.", "The gap of these bands, 0.66 eV, is well under HSE06's, 2.14, so their edges may be other states than the real ones, or have other shapes.", "The remaining notes are on the crystal's structure and ground state.", "The crystal's relaxation began in space group Fm-3m with 8 atoms in the primitive cell, and didn't keep that symmetry.", "The magnetic order is undecided, since the lowest states are too close to rank with confidence.", "The gap depends on the order: in r²SCAN and on the same k-points, another state, with opposed spins and no net moment, has a gap that is 0.13 eV wider.", "Without a U, the gap in r²SCAN of a compound with moments on an open d shell can be several times too narrow."], "on_the_method": {"known_error": "We have no test on magnets or on bands as narrow as its electrons' and holes', whose masses depend strongly on the functional, and whose real carriers often hop as small polarons."}}, "run_times": {"this_property": ["r²SCAN single point with band energies, 4 runs (8 atoms, 252 k-points, spin-polarised): from 11 s (bands at 100 k-points) to 19 s (bands at 320 k-points) on 16 vCPUs (Intel Xeon), summing to 61 s.", "BoltzTraP2, band interpolation and Boltzmann transport (8 atoms, 4 bands, 349 irreducible k-points): 5 s on 4 vCPUs (AMD EPYC).", "Together these used 17 vCPU-minutes."]}}